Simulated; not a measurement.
{"formula": "V4CoRu5", "space_group": "P4/mmm", "property": "plasma frequency and Fermi velocity", "method": {"name": "r²SCAN", "program": "The DFT code and BoltzTraP2 26.3.1", "known_error": "In our tests on 28 metals, its plasma frequencies missed the measured ones by 13% in the median and were mostly too high, most of all in the magnets Fe and FeSn, at 1.7 and 2.6 times the measured."}, "notes": ["BoltzTraP2 interpolated the bands from 952 irreducible k-points. The sums over the Fermi surface are at 300 K, without spin–orbit coupling. The plasma frequency is Drude's, unscreened. All electrons are taken to have one mean free path λ, which isn't calculated. Correlations that make electrons heavier are left out.", "These are the figures of the magnetic order that is given, and can change much with that order.", "The remaining notes are on the crystal's structure and ground state.", "r²SCAN puts the magnetic metals Cr, Fe and Co too low in energy beside many of their compounds, so one that has been made can seem unstable, most of all where that element is among its competing phases.", "r²SCAN can give a metal moments that are too large, or that the real one lacks, and can choose the wrong order."], "caution": "The crystal's structure or ground state is in some doubt; see the notes after the results.", "values": {"plasma_frequency_eV": 4.14, "rms_fermi_velocity_1e5_m_per_s": 3.44, "resistivity_times_mean_free_path_1e-16_ohm_m2": 10.8, "lowest_plasma_frequency_eV": 2.96, "highest_plasma_frequency_eV": 4.61, "resistivity_times_mean_free_path_along_best_axis_1e-16_ohm_m2": 8.59, "resistivity_times_mean_free_path_along_worst_axis_1e-16_ohm_m2": 22.6, "spin_polarisation_of_current_percent": -19}, "structure": {"cell": {"a": 2.992, "c": 14.852}, "sites": [["V", "2g", 0, 0, 0.1921], ["V", "2g", 0, 0, 0.3979], ["Co", "1a", 0, 0, 0], ["Ru", "1d", 0.5, 0.5, 0.5], ["Ru", "2h", 0.5, 0.5, 0.1022], ["Ru", "2h", 0.5, 0.5, 0.3005]], "relaxed_in": "r²SCAN", "starting_structure": "a calculated one from the Alexandria database"}, "ground_state": {"method": "r²SCAN", "program": "dft", "energy_above_hull_meV_per_atom": 30, "magnetic_order": "ferrimagnetic", "kind_of_order_is_decided_in_this_method": false}, "notes_on_the_results": {"notes": ["The plasma frequency is 4.61 eV in the ab plane and 2.96 along c, with a root mean square of 4.14.", "The resistivity times λ is 8.59 × 10⁻¹⁶ Ω m² in the ab plane and 22.6 along c, with a harmonic mean of 10.8.", "The mean plasma frequency is 2.63 eV for the majority spin and 3.19 eV for the minority spin, which add in squares. In these sums the two spins have 0.15 and 0.59 states per eV and atom, with root-mean-square velocities of 4.86 and 2.97 × 10⁵ m/s. With one relaxation time, the current's spin polarisation is 19%, in favour of the minority spin.", "The remaining notes are on the crystal's structure and ground state.", "The magnetic order is undecided, since the lowest states are too close to rank with confidence.", "The ground state leaves out spin–orbit coupling, which is strong on Ru, and can change or remove the moments, and with them the order and any gap."]}, "run_times": {"this_property": ["r²SCAN single point with band energies, 8 runs (10 atoms, 1,152 k-points, spin-polarised): from 22 s (bands at 70 k-points) to 2.4 min (bands at 476 k-points) on 16 vCPUs, summing to 6.8 min.", "BoltzTraP2, band interpolation and Boltzmann transport, 4 runs (10 atoms): from 6 s (26 bands, 70 irreducible k-points) to 16 s (27 bands, 952 irreducible k-points) on 4 vCPUs (Intel Xeon), summing to 38 s.", "Together these used 1.8 vCPU-hours."]}}